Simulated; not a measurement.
{"formula": "MgO", "space_group": "Fm-3m", "property": "a dopant's or impurity's charge states, levels and formation energy", "of": {"defect": "Li on Mg's site"}, "series": ["Guests on Mg's site in MgO (Fm-3m)", "Li on Mg's site in different crystals"], "results": {"r²SCAN": {"method": {"name": "r²SCAN supercell at one k-point, searched from several starting structures in PBEsol, corrected for its size, and set against HSE06's band edges, with the energies of the states that are stable or nearly so from a larger supercell of 160 atoms", "program": "VASP 6.6.1 for the supercells and the alignment of the band edges, and our DFT code for the host's permittivities, gap in HSE06 and competing phases, with our own scripts for the search, the relaxations and the size correction", "known_error": "As it's run here, 23 levels of single acceptors were 0.20 eV from measured ones on average, or 48% of their mean depth, and mostly too deep. It gave no value for 1 more, which may be the harder ones. The tests of the method as it's run here weren't blind: the calculation, and our rules for which values count, were refined after results on those cases had been seen, though nothing was fitted to them. With earlier builds and no larger supercell, a blind test missed our pass mark on 15 acceptors, whose depths were 0.20 eV from measured ones on average (75% of the mean depth), and mostly too large. Localised holes have come out as much as 0.8 eV too deep, which for Zn in Ga₂O₃ was 108% of the measured depth. Formation energies were checked only for 8 interstitial 3d metals in Si, and were 0.43 eV (16%) from measured ones on average, and mostly too low.", "formation_energies": "They are VASP's, all lowered by 0.04 eV, which is our DFT code's difference from it on single points at a charge of −1, each with its own elements. That is because VASP's PAW files here are lighter."}, "values": {"host_band_gap_in_HSE06_eV": 6.54, "stable_charges": [0, -1], "further_charges_may_be_stable": true, "transition_levels": [{"charges": "0/-1", "rests_on": "the carrier's orbital in the distorted cell without it, which avoids self-interaction", "above_valence_band_eV": 1.21, "below_conduction_band_eV": 5.32, "kind": "hole localised at the defect"}], "formation_energy_with_fermi_level_at_valence_band_top_eV": {"0": 1.24, "-1": 2.45}, "formation_energy_with_fermi_level_in_mid_gap_eV": -0.82, "growth_for_these_energies": {"favours_the_defect": "most", "chemical_potentials_from_elements_at_0_K_eV": {"Li": -2.42, "Mg": -4.85}, "in_equilibrium_with": ["O₂ gas at 1000 K and 1 bar", "solid Li₂O from the Materials Project"]}, "unpaired_electrons": {"0": 1, "-1": 0}, "capture_of_a_carrier": {"charge_before": 0, "captures": "electron", "zero_phonon_line_eV": 5.32, "relaxation_energy_eV": 1.14, "mean_phonon_energy_meV": 70, "huang_rhys_factor": 16.3, "classical_barrier_to_nonradiative_capture_eV": 3.83, "emission_peak_if_radiative_eV": 4.18, "emission_width_at_300_K_eV": 0.71}}, "bader_charges": {"method": "Bader's partition of r²SCAN's density in our DFT code, on VASP's structures and spins, in units of e. They are usually much smaller than formal charges.", "by_the_cell's_charge": {"−1": {"guest": 0.9, "atom_that_it_replaces": 1.74, "nearest_neighbours": [{"element": "O", "count": 6, "mean_charge": -1.74, "in_the_perfect_crystal": -1.74}]}}}, "second_code": {"method": "Our DFT code repeated the stable states in r²SCAN as single points on VASP's structures and spins, with its own PAW files and its own energies of the elements. It then searched each for a lower electronic state, with the spin free and the atoms held. The structures, the band edges, any change in a larger supercell and any hydrogen-like estimate are taken from the first calculation, so those aren't checked. For a localised carrier only the closed shell at its structure was repeated, since its energy is taken from that.", "levels_above_valence_band": {"(0/−1)": {"VASP_eV": 1.21, "dft_eV": 1.2, "difference_as_percent_of_the_gap": -0.2}}, "formation_energy_from_the_elements_in_mid_gap": {"VASP_eV": 1.64, "dft_eV": 1.6, "difference_as_percent": -2.4}, "search_by_charge": {"−1": "It found no state more than 0.05 eV lower."}}}, "HSE06": {"method": {"name": "HSE06 supercell at one k-point, with the atoms relaxed from where r²SCAN left them after a search in PBEsol, and corrected for its size, with r²SCAN's changes of energy in a larger supercell of 160 atoms", "program": "Our DFT code, after the semilocal runs in VASP 6.6.1, with our own scripts for the search, the relaxations and the size correction", "known_error": "As it's run here, 22 levels of single acceptors were 0.12 eV from measured ones on average, or 29% of their mean depth. It gave no value for 2 more, which may be the harder ones. The tests of the method as it's run here weren't blind: the calculation, and our rules for which values count, were refined after results on those cases had been seen, though nothing was fitted to them. It usually binds a localised hole less deeply than the study in r²SCAN does."}, "values": {"host_band_gap_eV": 6.54, "stable_charges": [0, -1], "further_charges_may_be_stable": true, "transition_levels": [{"charges": "0/-1", "above_valence_band_eV": 0.38, "below_conduction_band_eV": 6.15}], "capture_of_a_carrier": {"charge_before": 0, "captures": "electron", "zero_phonon_line_eV": 6.15, "relaxation_energy_eV": 1.06, "mean_phonon_energy_meV": 68, "huang_rhys_factor": 15.4, "classical_barrier_to_nonradiative_capture_eV": 6.15, "emission_peak_if_radiative_eV": 5.1, "emission_width_at_300_K_eV": 0.68}}}, "DD-RSH-CAM": {"method": {"name": "DD-RSH-CAM supercell at one k-point, with the atoms relaxed from where r²SCAN left them after a search in PBEsol, and from its own state with a further hole, and corrected for its size, with r²SCAN's changes of energy in a larger supercell of 160 atoms", "program": "Our DFT code, after the semilocal runs in VASP 6.6.1, with our own scripts for the search, the relaxations and the size correction", "known_error": "As it's run here, 20 levels of single acceptors were 0.53 eV from measured ones on average, or 122% of their mean depth, and mostly too deep. We count that as a miss. It gave no value for 4 more, which may be the harder ones. The tests of the method as it's run here weren't blind: the calculation, and our rules for which values count, were refined after results on those cases had been seen, though nothing was fitted to them. Localised holes have come out over 1 eV too deep, which for Li in MgO is over 150% of the measured depth."}, "values": {"host_band_gap_eV": 8.53, "stable_charges": [1, 0, -1], "further_charges_may_be_stable": true, "transition_levels": [{"charges": "+1/0", "above_valence_band_eV": 1.44, "below_conduction_band_eV": 7.08}, {"charges": "0/-1", "above_valence_band_eV": 1.86, "below_conduction_band_eV": 6.66}], "capture_of_a_carrier": {"charge_before": 0, "captures": "electron", "zero_phonon_line_eV": 6.66, "relaxation_energy_eV": 1.59, "mean_phonon_energy_meV": 68, "huang_rhys_factor": 23.5, "classical_barrier_to_nonradiative_capture_eV": 4.05, "emission_peak_if_radiative_eV": 5.07, "emission_width_at_300_K_eV": 0.83}}}}, "agreement": "The functionals r²SCAN, HSE06 and DD-RSH-CAM agree that this defect can turn negative (an acceptor level), but not on whether it can also turn positive (a donor level): in r²SCAN and HSE06 it is stable at a charge of 0 and −1; in DD-RSH-CAM at +1, 0 and −1. A level counts here however deep it is, and needn't dope the crystal. Further charges may be stable in each. The one level that can be compared is (0/−1): r²SCAN, HSE06 and DD-RSH-CAM put it 19%, 6% and 22% of the way up their gaps, and differ by 16% of the gap. These results aren't independent: the hybrids start from r²SCAN's structures and spins, from each other's, or from their own with a further hole, and try no other charge, and r²SCAN takes HSE06's band edges. At a charge of +1 their spins differ, with a net moment of 0 μB in r²SCAN, 0 μB in HSE06 and 2 μB in DD-RSH-CAM.", "formation_energy_from_the_elements_in_mid_gap": {"about": "The guest comes from its element at 0 K, and any atom that it replaces returns to its own, so no compound limits their chemical potentials. The Fermi level is in the middle of HSE06's gap, and each method has its own lowest charge there. The elements have r²SCAN's structures and magnetic orders in each method, but for weak moments and moves worth under 0.05 eV, and any change that r²SCAN found in a larger supercell is added in each, unless the notes on HSE06 say otherwise. Unless it's noted otherwise, the r²SCAN and rev-vdW-DF2 values are VASP's, shifted by our DFT code's difference from it on single points in r²SCAN. The HSE06 value comes from the same code and supercells as its levels, with no dispersion forces. The rev-vdW-DF2 value comes from single points in VASP on r²SCAN's structures and spins, at each charge within 0.5 eV of the lowest in r²SCAN. HSE06's and rev-vdW-DF2's formation energies haven't been checked against measurements.", "r²SCAN": {"program": "VASP, shifted towards our DFT code", "charge": -1, "energy_eV": 1.6}, "HSE06": {"program": "our DFT code", "charge": -1, "energy_eV": 1.47, "by_charge_with_fermi_level_at_valence_band_top_eV": {"0": 4.36, "−1": 4.74}}, "rev-vdW-DF2": {"program": "VASP, shifted towards our DFT code", "charge": -1, "energy_eV": 1.47}, "agreement": {"on_the_sign": "they agree", "spread_eV": 0.13, "spread_as_percent_of_the_mean_size": 9}}, "explaining_quantities": {"about": "These are for the first supercell, and the charges that came out stable, except those whose energy is only an estimate. Each functional relaxes from the last one's structure, and stops once it's predicted to gain under 8 meV more (16 in r²SCAN, after its first step), so distances may be a few hundredths of an Å off its own minimum, or still the last one's. One k-point can split bonds that should be equal, by as much as 6% for a soft centre in a narrow gap, and so a splitting of that size doesn't show a real distortion. A guest's move off its site may be false too. Orbitals are Kohn–Sham ones at the supercell's one k-point, which misses the band edges, and count from that functional's own valence-band top with no correction for the cell's charge, so they aren't transition levels. The nearest atoms needn't all be bonded.", "host_band_edges_on_r²SCAN's_structure_with_the_mean_potentials_aligned": {"r²SCAN": {"valence_band_top_eV": 0.0, "conduction_band_bottom_eV": 5.66}, "HSE06": {"valence_band_top_eV": -0.84, "conduction_band_bottom_eV": 5.7}}, "host_static_permittivity_in_r²SCAN_principal_values": [9.8, 9.8, 9.8], "r²SCAN": {"moments_and_shares": "within VASP's atomic spheres", "nearest_atoms_of_the_replaced_atom_Å": {"O": [2.1, 2.1, 2.1, 2.1, 2.1, 2.1]}, "by_charge": {"0": {"nearest_atoms_Å": {"O": [1.95, 2.14, 2.14, 2.15, 2.15, 2.32]}, "guest_off_its_site_Å": 0.2, "largest_move_of_a_host_atom_Å": 0.11, "percent_of_the_trapped_carrier_on_the_guest": 1}, "-1": {"no_atom_moved_in_this_functional": true, "nearest_atoms_Å": {"O": [2.14, 2.14, 2.15, 2.16, 2.17, 2.17]}, "guest_off_its_site_Å": 0.02, "largest_move_of_a_host_atom_Å": 0.06, "the_cell's_moment_μB": 0, "highest_filled_orbital": {"eV": 0.02, "percent_on_the_guest": 0}, "lowest_empty_orbital": {"eV": 6.46, "percent_on_the_guest": 1}}}}, "HSE06": {"moments_and_shares": "Hirshfeld's and Voronoi's, in our DFT code", "nearest_atoms_of_the_replaced_atom_Å": {"O": [2.1, 2.1, 2.1, 2.1, 2.1, 2.1]}, "by_charge": {"0": {"nearest_atoms_Å": {"O": [1.96, 2.14, 2.15, 2.16, 2.16, 2.31]}, "guest_off_its_site_Å": 0.19, "largest_move_of_a_host_atom_Å": 0.12, "the_cell's_moment_μB": 1, "moment_on_the_guest_μB": 0.0, "highest_filled_orbital": {"eV": -0.06, "percent_on_the_guest": 0}, "lowest_empty_orbital": {"eV": 0.81, "percent_on_the_guest": 2}}, "-1": {"no_atom_moved_in_this_functional": true, "nearest_atoms_Å": {"O": [2.14, 2.14, 2.15, 2.16, 2.17, 2.17]}, "guest_off_its_site_Å": 0.02, "largest_move_of_a_host_atom_Å": 0.06, "the_cell's_moment_μB": 0, "highest_filled_orbital": {"eV": 0.0, "percent_on_the_guest": 0}, "lowest_empty_orbital": {"eV": 7.37, "percent_on_the_guest": 1}}}}, "DD-RSH-CAM": {"moments_and_shares": "Hirshfeld's and Voronoi's, in our DFT code", "nearest_atoms_of_the_replaced_atom_Å": {"O": [2.1, 2.1, 2.1, 2.1, 2.1, 2.1]}, "by_charge": {"+1": {"nearest_atoms_Å": {"O": [1.91, 1.91, 2.14, 2.16, 2.37, 2.38]}, "guest_off_its_site_Å": 0.37, "largest_move_of_a_host_atom_Å": 0.18, "the_cell's_moment_μB": 2, "moment_on_the_guest_μB": 0.01, "highest_filled_orbital": {"eV": -0.15, "percent_on_the_guest": 0}, "lowest_empty_orbital": {"eV": 3.66, "percent_on_the_guest": 4}}, "0": {"nearest_atoms_Å": {"O": [1.93, 2.16, 2.16, 2.17, 2.17, 2.33]}, "guest_off_its_site_Å": 0.24, "largest_move_of_a_host_atom_Å": 0.17, "the_cell's_moment_μB": 1, "moment_on_the_guest_μB": 0.01, "highest_filled_orbital": {"eV": -0.08, "percent_on_the_guest": 0}, "lowest_empty_orbital": {"eV": 4.07, "percent_on_the_guest": 3}}, "-1": {"nearest_atoms_Å": {"O": [2.15, 2.15, 2.16, 2.18, 2.18, 2.18]}, "guest_off_its_site_Å": 0.02, "largest_move_of_a_host_atom_Å": 0.07, "the_cell's_moment_μB": 0, "highest_filled_orbital": {"eV": -0.02, "percent_on_the_guest": 0}, "lowest_empty_orbital": {"eV": 9.4, "percent_on_the_guest": 1}}}}}, "structure": {"host": {"relaxed_in": "r²SCAN", "relaxed_by": "our DFT code", "cell": {"a": 4.204}, "sites": [["Mg", "4a", 0, 0, 0], ["O", "4b", 0.5, 0.5, 0.5]], "starting_structure": "a measured one from the Crystallography Open Database"}, "defect_in_r²SCAN": {"supercell_vectors_Å": [[-6.306, 4.204, 6.306], [-6.306, -6.306, 4.204], [6.306, 4.204, 6.306]], "the_16_nearest_atoms_from_the_guest_by_charge_Å": {"0": [["O", 1.95, -0.01, -0.01], ["O", -0.21, 2.12, -0.01], ["O", -0.21, -0.01, 2.13], ["O", -0.21, -0.01, -2.14], ["O", -0.21, -2.14, 0.0], ["O", -2.32, -0.01, -0.01], ["Mg", 1.89, 2.07, -0.01], ["Mg", 1.88, -0.01, 2.08], ["Mg", 1.88, -0.01, -2.09], ["Mg", 1.88, -2.09, 0.0], ["Mg", -0.2, 2.07, 2.07], ["Mg", -0.2, 2.07, -2.08], ["Mg", -0.2, -2.08, 2.07], ["Mg", -0.2, -2.08, -2.08], ["Mg", -2.27, 2.13, -0.01], ["Mg", -2.27, -0.01, 2.14]], "-1": [["O", 0.01, 2.14, -0.01], ["O", 0.01, -0.01, 2.14], ["O", -2.15, -0.01, -0.01], ["O", 2.16, -0.01, -0.01], ["O", 0.01, -2.17, -0.01], ["O", 0.01, -0.01, -2.17], ["Mg", 0.0, 2.06, 2.06], ["Mg", -2.07, -0.01, 2.06], ["Mg", -2.07, 2.06, -0.01], ["Mg", 2.08, 2.06, -0.01], ["Mg", 2.08, -0.01, 2.06], ["Mg", 0.0, 2.06, -2.08], ["Mg", 0.01, -2.09, 2.06], ["Mg", -2.06, -0.01, -2.09], ["Mg", -2.07, -2.08, -0.01], ["Mg", 2.08, -2.08, -0.01]]}}}, "notes": {"on all the methods": ["Charges from +1 to −1 were calculated, in a supercell of 78 atoms whose images lie 9.9 Å apart. There, at one mean-value k-point, away from Γ, VASP relaxed 13 defect structures with PBEsol, and then, with r²SCAN, the best at each charge that the defect held. A relaxation stops, often at its first step in the second functional, once it is predicted to gain under 4 meV more in the first or 8 meV in the second (16 after its first step), and that gain is counted. One that runs out of steps may have up to 50 meV left. The size correction (after Kumagai and Oba) uses a static permittivity of 9.8. Of the structures in PBEsol, 4 began from random distortions, at a charge of −1. Where PBEsol left other forms near the best there, the lowest few were relaxed in r²SCAN too. That stage found no clearly lower state that is counted.", "Only the nearest neighbours are listed, so longer bonds may be left out.", "Every value leaves out spin–orbit coupling, which in r²SCAN hardly changes the host's gap.", "The host was relaxed with its symmetry kept. On a coarser k-mesh that both codes took, VASP's gap with the supercell's PAW files differs from our DFT code's in HSE06 by −0.033 eV (−0.5%), and in DD-RSH-CAM by −0.105 eV (−1.2%). The conduction-band bottom is set by our DFT code's gap, so depths below it from VASP's cells would change by as much against VASP's own.", "DD-RSH-CAM's share of exact exchange comes from the electronic permittivity in r²SCAN, and wasn't made self-consistent. Fitted to the screening in the random-phase approximation on r²SCAN's bands, its inverse range is 1.47 Å⁻¹.", "The search can still miss a lower structure. In 91 settled defects of a random sample, twelve further random starting structures at each charge that they held lowered the least energy at some Fermi level by over 0.1 eV in 11, in r²SCAN's first supercell. The median of those falls was 0.4 eV (17% of the gap), and the largest 1.9 eV. Counting unstable charges too, 27 of 424 states fell by over 0.1 eV. This record's values include no such further random structures.", "To scale any error here, 0.1 eV is 1.5% of this crystal's gap in HSE06. The tests and other runs of ours that the methods' notes cite mostly used earlier builds of the programs."], "on r²SCAN": ["Aligned by the mean electrostatic potential, HSE06's valence-band top lies 0.84 eV below r²SCAN's, and its conduction-band bottom 0.04 eV above r²SCAN's, whose gap is 5.66 eV with the supercell's settings. Unless it is said below, a deep level stays put while those edges move, so its depth changes by that edge's shift.", "With r²SCAN, VASP also relaxed the states that are stable or nearly so in a larger supercell, of 160 atoms whose images lie 12.6 Å apart, and corrected them likewise. That changed their energies by +0.03 eV at 0 with the hole trapped and −0.02 eV at −1. The results include those changes, while the structures and the relaxation that follows a capture are the first cell's. Any other charge takes the change of the nearest one that was repeated without a trapped carrier. Counting from the valence-band top, the first cell alone gave (0/−1) at 1.26 eV.", "At the level (0/−1) the hole is localised on a single O (one with 1 Li and 5 Mg neighbours). Its energy is taken from the orbital that it empties, in the distorted cell with that orbital filled, since r²SCAN would spread it out, and moves with the valence-band top from r²SCAN to HSE06. It isn't known whether the defect can turn positive, since no starting structure put a second hole into the first one's distortion.", "At a charge of −1, it has 6 O at 2.14 to 2.17 Å, where Mg had 6 O at 2.10 Å. At a charge of 0 the defect has the localised hole. 70% of its orbital is on one O. The O's 5 bonds to Mg, of 2.05 to 2.07 Å, lengthen by between 0.07 and 0.15 Å, and its bond to Li, of 2.15 Å, lengthens by 0.17 Å.", "At a charge of 0 the defect can capture an electron from the conduction-band bottom, which frees 5.32 eV. The atoms then move, by 1.2 amu^½ Å in mass-weighted distance, and give 1.14 eV to phonons, so the emission peaks at 4.18 eV. Of that relaxation, 0.47 eV is the correction for the cell's size, mostly for the ions' polarisation beyond it. The motion and its forces are only those within the cell. By the forces that set off that motion, the phonons' mean energy is 70 meV, and so the Huang–Rhys factor is 16. That makes the band 0.67 eV wide at half its height in the cold, and 0.71 eV at 300 K. The two states' parabolas cross 3.8 eV up, which is the classical barrier to capture without light. Any error in HSE06's gap passes into these energies. Stiff modes rule the phonons' mean energy, so the Huang–Rhys factor is a lower bound. In our tests of an earlier version of this method in GaN, emission peaks were 0.15 to 0.9 eV too low, or 4 to 26% of its gap.", "By this method a hole also traps itself in the perfect crystal, by 0.33 eV, so no more than the rest of its depth binds it to the defect.", "With the Fermi level at the valence-band top, the formation energy is 2.50 eV at a charge of +1. By these runs that charge is never stable, and in a larger cell the defect may not keep it.", "O₂ is taken as no richer than at 1000 K and 1 bar, and all else is at 0 K. With the Fermi level less than 4.09 eV below the conduction-band bottom its energy is below zero, so it would form until it had pushed the Fermi level back.", "HSE06 often makes so wide a gap too narrow, by a few tenths of an eV or, in the widest, by over 2 eV, so levels may lie further from one edge or both than is given, and one just inside the true gap may be missed. The edges' error also passes into the formation energies of charged states, and of those with a shallow or localised carrier.", "The chemical potentials rest on energies at 0 K in r²SCAN, by our DFT code, of the elements, the host and any competing phases, each relaxed within its symmetry and searched for lower magnetic states in small cells. Those phases were picked from lists of known and predicted crystals by earlier calculations and learned potentials' estimates, so one may have been missed. Unmeasured cells that seem to be only the host with a little of the guest weren't counted."], "on HSE06": ["Our DFT code then relaxed the perfect cell and three of the defect's structures in HSE06, on the same lattice. The perfect cell's atoms hardly moved. The valence-band top is the perfect cell's highest level, moved by HSE06's step from its k-point to the true top, and the gap of 6.5 eV is HSE06's by our DFT code.", "At each structure's end our DFT code searched for a lower electronic state, with the net spin free. The atoms were held in that search, so it can miss a state that is lower only once they have moved. For the states that count it found none more than 0.03 eV lower.", "With r²SCAN, VASP also relaxed the states that are stable or nearly so in a larger supercell, of 160 atoms whose images lie 12.6 Å apart, and corrected them likewise. That changed their energies by +0.03 eV at 0 and −0.02 eV at −1. HSE06 wasn't run in that cell, and its energies at those charges are given the same changes. Any other charge takes the change of the nearest one that was repeated without a trapped carrier. Where its own hole is spread and not trapped, that state takes the change of the one without it.", "As the Fermi level rises through the gap, the defect's charge goes from 0 to −1. (0/−1) lies 0.38 eV above the valence-band top and 6.15 eV below the conduction-band bottom. No positive state was found to be stable in the gap (but no starting structure put a second hole into the first one's distortion).", "Counting from the valence-band top, the study from r²SCAN's energies, in the same gap, has (0/−1) at 1.21 eV. That study's energy at a charge of 0 isn't plain r²SCAN's, whose self-interaction tends to spread a carrier. The trapped hole's energy is taken from its orbital, as calculated in the same structure without that carrier.", "At a charge of −1, it has 6 O at 2.14 to 2.17 Å, where Mg had 6 O at 2.10 Å. At a charge of 0, with one unpaired electron and 61% of the atoms' spin on one O, it has 6 O at 1.96 to 2.31 Å, where Mg had 6 O at 2.10 Å.", "At a charge of +1 it can rearrange, but the best such structure that was found misses being stable by 0.29 eV where it comes nearest: it has 6 O at 1.91 to 2.25 Å, where Mg had 6 O at 2.10 Å, and lies 0.3 Å off the site, and 2 O atoms have moved 0.7 Å towards the defect's site, and two O have formed a bond of 1.53 Å.", "The defect's own relaxation in HSE06 gained 0.04 eV at +1, 0.00 eV at 0 and 0.00 eV at −1. With self-interaction taken out, the study in r²SCAN traps a hole 1.21 eV from the valence-band top, at a charge of 0. Methods can differ by half an eV or more on such a carrier, even on one structure.", "At a charge of 0 the defect can capture an electron from the conduction-band bottom, which frees 6.15 eV. The atoms then move, by 1.2 amu^½ Å in mass-weighted distance, and give 1.06 eV to phonons, so the emission peaks at 5.10 eV. Of that relaxation, 0.46 eV is the correction for the cell's size, mostly for the ions' polarisation beyond it. The motion and its forces are only those within the cell. By the forces that set off that motion, the phonons' mean energy is 68 meV, and so the Huang–Rhys factor is 15. That makes the band 0.63 eV wide at half its height in the cold, and 0.68 eV at 300 K. The two states' parabolas cross 6.2 eV up, which is the classical barrier to capture without light. Any error in HSE06's gap passes into these energies. Stiff modes rule the phonons' mean energy, so the Huang–Rhys factor is a lower bound. This hybrid's light, as it's calculated here, wasn't checked against measurement.", "HSE06 often makes so wide a gap too narrow, by a few tenths of an eV or, in the widest, by over 2 eV, so levels may lie further from one edge or both than is given, and one just inside the true gap may be missed.", "The search can miss holes that are trapped on separate anions, and the hybrid was given a further start for them only where its notes say so, on one choice of atoms. So a state with several holes may lie lower than any here, by some tenths of an eV or more, which would move or add levels on the valence band's side."], "on DD-RSH-CAM": ["Our DFT code then relaxed the perfect cell and four of the defect's structures in DD-RSH-CAM, on the same lattice. The perfect cell's atoms hardly moved. The valence-band top is the perfect cell's highest level, moved by DD-RSH-CAM's step from its k-point to the true top, and the gap of 8.5 eV is DD-RSH-CAM's by our DFT code. DD-RSH-CAM's share of exact exchange falls from 100% at short range to 33% at long range, which is the inverse of the crystal's electronic permittivity, and is half way between at 0.3 Å.", "At each structure's end our DFT code searched for a lower electronic state, with the net spin free. The atoms were held in that search, so it can miss a state that is lower only once they have moved. For the states that count it found none more than 0.03 eV lower.", "At a charge of +1 the defect was also relaxed from this hybrid's state at a charge of 0, with a further hole put on another O nearby, which gave the state that counts, whose gain on relaxing is from there. It takes the larger supercell's change at 0, whatever is said of its own charge.", "With r²SCAN, VASP also relaxed the states that are stable or nearly so in a larger supercell, of 160 atoms whose images lie 12.6 Å apart, and corrected them likewise. That changed their energies by +0.03 eV at 0 and −0.02 eV at −1. DD-RSH-CAM wasn't run in that cell, and its energies at those charges are given the same changes. Any other charge takes the change of the nearest one that was repeated without a trapped carrier. Where its own hole is spread and not trapped, that state takes the change of the one without it.", "As the Fermi level rises through the gap, the defect's charge goes from +1 to 0, then −1. (+1/0) lies 1.44 eV above the valence-band top and 7.08 eV below the conduction-band bottom. (0/−1) lies 1.86 eV above the valence-band top and 6.66 eV below the conduction-band bottom.", "Counting from the valence-band top, the study from r²SCAN's energies, in HSE06's gap of 6.5 eV, has (0/−1) at 1.21 eV. That puts (0/−1) 5.32 eV below HSE06's conduction-band bottom. That study's energy at a charge of 0 isn't plain r²SCAN's, whose self-interaction tends to spread a carrier. The trapped hole's energy is taken from its orbital, as calculated in the same structure without that carrier.", "At a charge of −1, it has 6 O at 2.15 to 2.18 Å, where Mg had 6 O at 2.10 Å. At a charge of 0, with one unpaired electron and 81% of the atoms' spin on one O, it has 6 O at 1.93 to 2.33 Å, where Mg had 6 O at 2.10 Å. At a charge of +1, with two unpaired electrons and 82% of the atoms' spin on two O, it has 4 O at 1.91 to 2.16 Å, where Mg had 6 O at 2.10 Å (of which 2 O are now 2.37 Å away), and lies 0.4 Å off the site.", "The defect's own relaxation in DD-RSH-CAM gained 0.43 eV at +1, 0.07 eV at 0 and 0.01 eV at −1. With self-interaction taken out, the study in r²SCAN traps a hole 1.21 eV from the valence-band top, at a charge of 0. Methods can differ by half an eV or more on such a carrier, even on one structure.", "At a charge of 0 the defect can capture an electron from the conduction-band bottom, which frees 6.66 eV. The atoms then move, by 1.6 amu^½ Å in mass-weighted distance, and give 1.59 eV to phonons, so the emission peaks at 5.07 eV. Of that relaxation, 0.49 eV is the correction for the cell's size, mostly for the ions' polarisation beyond it. The motion and its forces are only those within the cell. By the forces that set off that motion, the phonons' mean energy is 68 meV, and so the Huang–Rhys factor is 23. That makes the band 0.77 eV wide at half its height in the cold, and 0.83 eV at 300 K. The two states' parabolas cross 4.0 eV up, which is the classical barrier to capture without light. Any error in DD-RSH-CAM's gap passes into these energies. Stiff modes rule the phonons' mean energy, so the Huang–Rhys factor is a lower bound. This hybrid's light, as it's calculated here, wasn't checked against measurement.", "In the study in r²SCAN, the last hole at a charge of +1 is bound hardly more deeply, if at all, than one that traps itself in the perfect crystal, which gains 0.33 eV with its self-interaction avoided. So it may belong or pass to the host, and that charge may not be stable. In our tests on oxides of Zn, Cd or main-group metals, DD-RSH-CAM's gap was usually wider than the measured one, in nine of them by 0.7 eV on average. So this gap may be too wide, and levels may lie nearer one edge or both than is given.", "The search can miss holes that are trapped on separate anions, and the hybrid was given a further start for them only where its notes say so, on one choice of atoms. So a state with several holes may lie lower than any here, by some tenths of an eV or more, which would move or add levels on the valence band's side.", "A further hole began with its spin parallel to the others. "]}, "run_times": ["HSE06 single point, with a search for lower states, in our DFT code (78 atoms): 170 s on 8 vCPUs (AMD EPYC).", "HSE06 relaxation, with a search for lower states, in our DFT code (78 atoms): 87 s on 8 vCPUs (AMD EPYC).", "HSE06 band edges of the host in our DFT code (2 atoms): 5 s on 16 vCPUs (AMD EPYC).", "HSE06 relaxation, with a search for lower states, in our DFT code (78 atoms): 16 s on one H100.", "HSE06 relaxation, with a search for lower states, in our DFT code, 2 runs (78 atoms): 19 to 23 s each on one H200.", "DD-RSH-CAM single point, with a search for lower states, in our DFT code (78 atoms): 275 s on 8 vCPUs (AMD EPYC).", "DD-RSH-CAM relaxation, with a search for lower states, in our DFT code, 2 runs (78 atoms): 150 to 3,022 s each on 8 vCPUs (AMD EPYC, Intel Xeon).", "DD-RSH-CAM band edges of the host in our DFT code (2 atoms): 6 s on 16 vCPUs (AMD EPYC).", "DD-RSH-CAM relaxation, with a search for lower states, in our DFT code (78 atoms): 28 s on one H100.", "DD-RSH-CAM relaxation, with a search for lower states, in our DFT code, 2 runs (78 atoms): 37 to 42 s each on one H200.", "HSE06 single point, with a search for lower states, in our DFT code (78 atoms): 14 s on one H200.", "DD-RSH-CAM single point, with a search for lower states, in our DFT code (78 atoms): 14 s on one H100.", "HSE06 single point of a reference in our DFT code, 2 runs (1 to 2 atoms): 10 to 24 s each on 8 vCPUs (AMD EPYC).", "r²SCAN single point, with a search for lower states, in our DFT code, 3 runs (78 atoms): 32 to 39 s each on 8 vCPUs (AMD EPYC).", "r²SCAN single point of a reference in our DFT code, 2 runs (1 to 2 atoms): 3 to 4 s each on 8 vCPUs (AMD EPYC)."]}